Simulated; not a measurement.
{"formula": "KCuPaS3", "space_group": "Cmcm", "property": "electric field gradients and quadrupole couplings", "method": {"name": "r²SCAN", "program": "dft", "known_error": "In our tests on 74 crystals, none a known magnet or with a U, 83 quadrupole couplings lay typically 10% from the measured ones, but small ones can be far off, and in four salts with nearly degenerate d orbitals Fe's Mössbauer splittings were mostly 1.6 to 3 times too large."}, "notes": ["The gradients are for atoms at rest. Vzz is the tensor's principal value of largest size. A coupling is the size of eQVzz/h, for the isotope's tabulated quadrupole moment Q (Stone, IAEA, INDC(NDS)-0833, 2021). A site's number counts its element's sites in the structure's order.", "Spin–orbit coupling is left out, which can move the gradients at and beside Pa. In our tests it moved some heavy elements' by next to nothing, and Bi's in Bi₂Se₃ by over half.", "The gradients are those of the magnetic state, whose order, uneven filling of the orbitals or slight distortion can give a site a gradient or an asymmetry that the structure's symmetry forbids. Where it makes a site's atoms differ, the largest is given. An NQR line leaves out the hyperfine field of that order, which would split it.", "The remaining notes are on the crystal's structure and ground state.", "Few compounds of Pa have been made, so a missing competing phase is likelier than usual.", "A partly filled 5f shell has several states in r²SCAN, and a calculation can end in one that is up to 0.1 eV per atom above the lowest, with another gap and another ranking of the magnetic orders.", "r²SCAN puts the filled 5f levels of protactinium too high and the empty ones too low, so the real gap may be much wider than r²SCAN's.", "With spin–orbit coupling a gap in r²SCAN is usually too narrow, so it needn't be nearer the real one than the gap without.", "r²SCAN can choose the wrong magnetic order, or give one to a crystal that really has none."], "caution": "Some of these results are doubtful; see the notes after them.", "values": {"sites": {"K": {"Vzz_1e21_V_per_m2": -0.52, "asymmetry": 0.2, "isotope": "39K", "quadrupole_coupling_size_MHz": 0.759, "highest_NQR_line_MHz": 0.382}, "Cu": {"Vzz_1e21_V_per_m2": -0.79, "asymmetry": 0.4, "Vzz_axis": "along c", "isotope": "63Cu", "quadrupole_coupling_size_MHz": 4.19, "highest_NQR_line_MHz": 2.15}, "Pa": {"Vzz_1e21_V_per_m2": null}, "S1": {"Vzz_1e21_V_per_m2": 5.03, "asymmetry": 0.54, "isotope": "33S", "quadrupole_coupling_size_MHz": 8.44, "highest_NQR_line_MHz": 4.42}, "S2": {"Vzz_1e21_V_per_m2": 5.19, "asymmetry": 0.07, "isotope": "33S", "quadrupole_coupling_size_MHz": 8.71, "highest_NQR_line_MHz": 4.36}}}, "structure": {"cell": {"a": 4.031, "b": 13.91, "c": 10.442}, "sites": [["K", "4c", 0, 0.2566, 0.25], ["Cu", "4c", 0, 0.5325, 0.25], ["Pa", "4a", 0, 0, 0], ["S", "4c", 0, 0.9378, 0.25], ["S", "8f", 0, 0.3754, 0.5665]], "relaxed_in": "r²SCAN", "starting_structure": "a calculated one from the Open Quantum Materials Database"}, "ground_state": {"method": "r²SCAN", "program": "dft", "energy_above_hull_meV_per_atom": 0, "magnetic_order": "antiferromagnetic"}, "notes_on_the_results": {"notes": ["In 10²¹ V/m², Vzz comes out as +13.7 (asymmetry 0.87) at Pa. That isn't given as a value, since the f shell may be partly filled, and this calculation can't be relied on for which of its orbitals are filled.", "By Löwdin's projections, Cu's d orbitals hold 9.75 electrons, and dxy + dx²−y² − (dxz + dyz)/2 − dz² is +0.05, with z along the axis of Vzz. These counts move charge from anions to cations, so they compare only between sites with like neighbours, and to about 0.03 electron. A positive imbalance makes Vzz more positive, but uneven p orbitals, which aren't counted, often outweigh it.", "Where the asymmetry is near 1, Vzz's sign and axis say little.", "The remaining notes are on the crystal's structure and ground state.", "The ground state's moments on protactinium are the spins alone, without the orbital moments that spin–orbit coupling brings. The real moments on protactinium, and their order, may be quite different, or they may vanish."]}, "run_times": {"this_property": ["r²SCAN single point with electric field gradients (24 atoms, 72 k-points, spin-polarised): 4.1 min on 16 vCPUs (Intel Xeon).", "r²SCAN single point (24 atoms, 72 k-points, spin-polarised): 3.7 min on 16 vCPUs (Intel Xeon).", "Together these used 2.1 vCPU-hours."]}}